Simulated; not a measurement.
{"formula": "PrZnPO", "space_group": "R-3m", "property": "effective masses", "method": {"name": "r²SCAN without spin–orbit coupling or phonons, as the bare bands' conductivity masses, averaged over each edge's carriers at 300 K", "program": "Our DFT code and BoltzTraP2 26.3.1", "known_error": "We have no test with 4f electrons in the core, and in our tests against HSE06 with spin–orbit coupling, r²SCAN's mean masses were 8% off for the electrons of 12 semiconductors and 13% off for the holes of nine, which were mostly too light."}, "notes": ["A carrier's mass is the harmonic mean over directions.", "The distance to the next band is the least at one k-point, among the states within 0.1 eV of the edge.", "Real 4f levels, which are left out, can lie within the gap, and then take the place of a band edge.", "Coordinates of k are in the reciprocal axes of the conventional cell.", "The remaining notes are on the crystal's structure and ground state.", "Pr is calculated as trivalent, with its 4f electrons held in the core, so their moment and levels are left out. Its PAW file is pslibrary's, regenerated with an added f projector that was set by agreement with VASP.", "The gap in r²SCAN is typically 20 to 30% too narrow, by our tests."], "caution": "The crystal's structure or ground state is in some doubt; see the notes after the results.", "structure": {"cell": {"a": 4.004, "c": 31.35}, "sites": [["Pr", "6c", 0, 0, 0.1182], ["Zn", "6c", 0, 0, 0.304], ["P", "6c", 0, 0, 0.3847], ["O", "6c", 0, 0, 0.195]], "relaxed_in": "r²SCAN", "starting_structure": "a calculated one from the Materials Project"}, "values": {"electron_mass_mₑ": 0.69, "electron_masses_by_direction_mₑ": {"in the ab plane": 0.52, "along c": 1.8}, "electron_density_of_states_mass_mₑ": 2.4, "effective_density_of_conduction_states_at_300_K_per_cm3": 9.5e+19, "conduction_bottom_at": "zone-boundary point k = (0, 0, 1.5)", "distance_to_the_next_conduction_band_eV": 0.35, "hole_mass_mₑ": 0.5, "hole_masses_by_direction_mₑ": {"in the ab plane": 0.35, "along c": 4.4}, "hole_density_of_states_mass_mₑ": 1.3, "effective_density_of_valence_states_at_300_K_per_cm3": 3.8e+19, "valence_top_at": "zone-boundary point k = (0, 0, 1.5)", "distance_to_the_next_valence_band_eV": 0.0}, "ground_state": {"method": "r²SCAN", "program": "our DFT code", "energy_above_hull_meV_per_atom": 0, "magnetic_order_without_4f_moments": "none"}, "notes_on_the_results": {"notes": ["Two bands meet at the valence top.", "The remaining notes are on the crystal's structure and ground state.", "Learned potentials relaxed some other structures of this formula and put them higher, and DFT didn't calculate them, so one may still be lower."]}, "run_times": {"this_property": ["Our DFT code, r²SCAN single point with band energies (8 atoms, 100 k-points, bands at 49 k-points): 9 s on 4 vCPUs (AMD EPYC).", "Our DFT code, r²SCAN single point with band energies, 5 runs (8 atoms, 100 k-points): from 7 s (bands at 213 k-points) to 9 s (bands at 320 k-points) on 16 vCPUs (AMD EPYC), summing to 41 s.", "BoltzTraP2, band interpolation and Boltzmann transport (8 atoms, 4 bands, 719 irreducible k-points): 41 s on 4 vCPUs (Intel Xeon).", "Together these used 14 vCPU-minutes."]}}